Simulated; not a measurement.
{"reaction": "IrCp(C2Me2)(CO) → IrCp(C2Me2) + CO", "what": "Loss of CO from (2-butyne)(carbonyl)(cyclopentadienyl)iridium as a neutral molecule, in the gas", "ligands": {"Cp": "cyclopentadienyl", "C2Me2": "2-butyne", "CO": "carbonyl"}, "about": "Each species is calculated as one uncharged molecule in vacuum, in its lowest form found, whatever its form in a real solid, liquid or vapour. Molecules are chosen to fill series, and some have never been made.", "series": ["Loss of CO from MCp(C2Me2)(CO) as a neutral molecule, in the gas", "Loss of CO from IrCp(CO)Z (Z neutral) as a neutral molecule, in the gas"], "method": {"program": "The DFT code, in Gaussian basis sets, with all electrons and scalar relativity (X2C).", "structures": "Shapes, conformers and spins were searched with the learned potential OrbMol-v2. The lowest few of each spin were then relaxed in PBE0-D3(BJ), which also gave the harmonic vibrations. That used x2c-TZVPPall on C and H, and the energies' basis on other atoms.", "energies": "Single points on those structures, each with a search for lower electronic states, in x2c-TZVPPall (quadruple zeta from K on) with added diffuse functions, and with no counterpoise correction. Open shells are unrestricted, and so is a singlet where that lowers it. Each species has the spin that is lowest in ωB97M-V, which is the main method. ωB97M(2) is a double hybrid. Its second-order term can fail badly for a partly filled d shell, above all in the first row.", "CCSD(T)": "On restricted Hartree–Fock orbitals, in x2c-TZVPPall, plus MP2's change on going to x2c-QZVPPall with added diffuse functions. Hf to Hg instead have cc-pwCVTZ-PP and cc-pwCVQZ-PP, with core potentials. The valence is correlated, with any shells just under it, and the rest is frozen. It isn't extrapolated to a complete basis.", "thermal_terms": "An ideal gas at 1 bar, of rigid rotors with PBE0-D3(BJ)'s unscaled harmonic vibrations. The entropy of modes under about 100 cm⁻¹ is damped by Grimme's formula. Only one conformer counts, so entropies and free energies of floppy molecules are rough. All the methods share these terms, and the spin–orbit shift.", "charges_and_bond_orders": "Intrinsic charges and spin populations come from the DFT code's own form of intrinsic atomic orbitals, and bond orders are Wiberg–Mayer indices in similar orbitals.", "spin_orbit_coupling": "Its shift is that of self-consistent two-component PBE0, in a triple-zeta basis with spin–orbit core potentials on heavy atoms. A light degenerate radical has its first-order lowering instead, and a free F, Cl or Br atom has its hydride's shift plus that lowering (an atom's from the DFT code's built-in PBE atom)."}, "check_against_measurements": "This reaction counts as unchecked, as the check had too few cases like it. On 25 measured binding enthalpies of neutral ligands (mostly CO on transition metals, and amines and ethers on group 13), ωB97M-V is off by a mean of 13 kJ/mol (12%), and misses the marks that were set beforehand.", "check_of_the_search": "Of 139 random reactions that were searched again, with 2.5 times the effort and other random starts, 0 of 263 species and 2 of 32 saddles came out over 4 kJ/mol lower. The largest fall in a barrier was 41 kJ/mol (13%). The reaction enthalpies moved by a mean of 0.1 kJ/mol (0.04%). That leaves out 1 whose repeat hadn't ended.", "products_less_reactants": {"enthalpy_at_298_K_kJ_per_mol": {"ωB97M-V": 96.3, "PBE0-D3(BJ)": 125.0, "r²SCAN-D4": 136.8, "ωB97M(2)": 107.0, "CCSD(T)": 102.4}, "agreement": "The 5 values agree on its sign. They span 40 kJ/mol, or 42% of ωB97M-V's.", "its_parts_kJ_per_mol": {"ωB97M-V electronic energy": 105.4, "spin–orbit shift": -2.6, "PBE0-D3(BJ) zero-point energy": -9.7, "heating to 298 K": 3.2}, "PBE0-D3(BJ)_entropy_at_298_K_J_per_mol_K": 164, "ωB97M-V_Gibbs_energy_at_1_bar_kJ_per_mol": {"298 K": 47, "500 K": 15, "700 K": -17}, "D3(BJ)_dispersion's_part_of_PBE0's_value_kJ_per_mol": 12.5}, "the_broken_bond_in_PBE0-D3(BJ)": {"ligand": "CO", "distances_Å": {"Ir–C": 1.809}, "bond_order": 1.26, "relaxed_force_constant_N_per_m": 472, "ligand's_intrinsic_charge_e": -0.15, "ligand's_Bader_charge_e": -0.22, "electronic_energy_to_part_the_unrelaxed_fragments_kJ_per_mol": 342, "their_relaxation_afterwards_kJ_per_mol": {"the rest": -204, "the ligand": -5}}, "ceilings_on_the_rate": {"method": "A rough ceiling, as no path was searched: the equilibrium constant, times the rate at which the two products would rejoin if every collision of hard spheres 5 Å across did so, and at most kT/h. A barrier to rejoining, a change of spin or the need to line up makes the real rate lower, perhaps by powers of ten. It's the forward rate alone, in the high-pressure limit, so a small molecule at a reactor's pressure can be far slower, and a surface far faster. The rates aren't checked against measurements, and an error of 10 kJ/mol changes one 8-fold at 300 °C. The methods share their entropies, whose error can be tenfold too, and isn't in the spread.", "200 °C": {"log10_of_the_rate_per_s": {"ωB97M-V": 7.8, "PBE0-D3(BJ)": 4.6, "r²SCAN-D4": 3.3, "ωB97M(2)": 6.6, "CCSD(T)": 7.1}, "spread_across_methods_in_powers_of_ten": 4.5, "in_ωB97M-V": {"set_by": "the products' parting", "ΔH_kJ_per_mol": 95, "log10_of_the_prefactor_of_exp(−ΔH/RT)_per_s": 18.3}}, "300 °C": {"log10_of_the_rate_per_s": {"ωB97M-V": 9.5, "PBE0-D3(BJ)": 6.9, "r²SCAN-D4": 5.8, "ωB97M(2)": 8.6, "CCSD(T)": 9.0}, "spread_across_methods_in_powers_of_ten": 3.7, "in_ωB97M-V": {"set_by": "the products' parting", "ΔH_kJ_per_mol": 94, "log10_of_the_prefactor_of_exp(−ΔH/RT)_per_s": 18.1}}, "400 °C": {"log10_of_the_rate_per_s": {"ωB97M-V": 10.8, "PBE0-D3(BJ)": 8.5, "r²SCAN-D4": 7.6, "ωB97M(2)": 9.9, "CCSD(T)": 10.3}, "spread_across_methods_in_powers_of_ten": 3.1, "in_ωB97M-V": {"set_by": "the products' parting", "ΔH_kJ_per_mol": 93, "log10_of_the_prefactor_of_exp(−ΔH/RT)_per_s": 18.0}}}, "species": [{"species": "IrCp(C2Me2)(CO)", "name": "(2-butyne)(carbonyl)(cyclopentadienyl)iridium", "formula": "C10H11IrO", "spin": "singlet", "spins_tried": ["singlet", "triplet"], "starts_relaxed": {"by the learned potential": 38, "by DFT, until clearly higher": 4}, "in_PBE0-D3(BJ)": {"bonds_to_the_centre": [{"ligand": "Cp", "count": 1, "binds": "by 5 of its 5 possible donor atoms", "distances_Å": {"Ir–C": [2.202, 2.266, 2.267, 2.302, 2.305]}, "sum_of_those_bonds'_orders": 1.1, "ligand's_intrinsic_charge_e": -0.39}, {"ligand": "C2Me2", "count": 1, "binds": "by 2 of its 2 possible donor atoms", "distances_Å": {"Ir–C": [2.094, 2.095]}, "sum_of_those_bonds'_orders": 1.09, "ligand's_intrinsic_charge_e": -0.2}, {"ligand": "CO", "count": 1, "distances_Å": {"Ir–C": 1.809}, "bond_order": 1.26, "relaxed_force_constant_N_per_m": 472, "ligand's_intrinsic_charge_e": -0.15}], "angles_degrees": {"C–Ir–C2Me2": [91], "C–Ir–Cp": [137], "C2Me2–Ir–Cp": [132]}, "centre's_charge_e": {"intrinsic": 0.75, "Bader": 0.57}, "dipole_moment_D": 2.87, "highest_filled_level_eV": -5.84, "orbital_gap_eV": 5.55, "zero_point_energy_kJ_per_mol": 471.4, "entropy_at_298_K_J_per_mol_K": 474, "strongest_harmonic_infrared_bands_[cm⁻¹,km/mol]": [[819, 76], [1050, 63], [2069, 948], [3036, 83], [3108, 46]], "atoms_Å": "Ir 0.000 0.000 0.000; C -0.136 -1.621 1.629; C 1.127 -1.750 0.992; C 1.853 -0.549 1.185; C 1.011 0.339 1.926; C -0.211 -0.339 2.230; H -0.913 -2.370 1.640; H 1.466 -2.611 0.439; H 2.855 -0.344 0.845; H 1.279 1.330 2.258; H -1.029 0.049 2.813; C -2.939 -0.857 -1.246; C -1.478 -0.736 -1.288; C -0.360 -0.877 -1.868; C 0.462 -1.290 -3.010; H -3.404 0.127 -1.159; H -3.261 -1.440 -0.380; H -3.318 -1.341 -2.150; H 1.219 -2.017 -2.707; H 0.993 -0.434 -3.431; H -0.153 -1.737 -3.795; C -0.157 1.659 -0.706; O -0.261 2.713 -1.160"}}, {"species": "IrCp(C2Me2)", "name": "(2-butyne)(cyclopentadienyl)iridium", "formula": "C9H11Ir", "spin": "singlet", "spins_tried": ["singlet", "triplet"], "starts_relaxed": {"by the learned potential": 54, "by DFT, until clearly higher": 3}, "in_PBE0-D3(BJ)": {"bonds_to_the_centre": [{"ligand": "Cp", "count": 1, "binds": "by 5 of its 5 possible donor atoms", "distances_Å": {"Ir–C": [2.166, 2.177, 2.226, 2.23, 2.23]}, "sum_of_those_bonds'_orders": 1.56, "ligand's_intrinsic_charge_e": -0.31}, {"ligand": "C2Me2", "count": 1, "binds": "by 2 of its 2 possible donor atoms", "distances_Å": {"Ir–C": [1.92, 1.923]}, "sum_of_those_bonds'_orders": 1.72, "ligand's_intrinsic_charge_e": -0.33}], "angles_degrees": {"C2Me2–Ir–Cp": [180]}, "centre's_charge_e": {"intrinsic": 0.63, "Bader": 0.5}, "dipole_moment_D": 0.24, "highest_filled_level_eV": -6.23, "orbital_gap_eV": 5.21, "zero_point_energy_kJ_per_mol": 448.4, "entropy_at_298_K_J_per_mol_K": 440, "strongest_harmonic_infrared_bands_[cm⁻¹,km/mol]": [[830, 54], [1247, 43], [1468, 30], [3036, 82], [3111, 47]], "atoms_Å": "Ir 0.000 0.000 0.000; C -1.536 1.036 -1.241; C -1.734 -0.389 -1.238; C -0.629 -1.008 -1.886; C 0.311 0.019 -2.154; C -0.272 1.286 -1.797; H -2.218 1.768 -0.840; H -2.607 -0.895 -0.857; H -0.500 -2.062 -2.068; H 1.285 -0.114 -2.596; H 0.202 2.248 -1.904; C 0.827 1.490 2.804; C 0.635 0.473 1.752; C 0.867 -0.821 1.503; C 1.455 -2.022 2.125; H 1.433 2.313 2.419; H -0.136 1.921 3.088; H 1.310 1.088 3.698; H 0.717 -2.826 2.163; H 1.824 -1.836 3.138; H 2.283 -2.389 1.514"}}, {"species": "CO", "name": "carbon monoxide", "formula": "CO", "smiles": "[C-]#[O+]", "spin": "singlet"}], "run_times": ["search over shapes, conformers and spins, with the learned potential OrbMol-v2, 3 runs (2 to 23 atoms): 11 to 272 s each on 4 vCPUs (AMD EPYC, Intel Xeon).", "PBE0-D3(BJ) relaxations and vibrations, in the DFT code (23 atoms): 646 s on 16 vCPUs (AMD EPYC).", "single points in four functionals, with PBE0's charges and bond orders, in the DFT code (23 atoms): 162 s on 16 vCPUs (AMD EPYC).", "PBE0-D3(BJ) relaxations and vibrations, in the DFT code (21 atoms): 564 s on 8 vCPUs (AMD EPYC).", "single points in four functionals, with PBE0's charges and bond orders, in the DFT code (21 atoms): 543 s on 8 vCPUs (AMD EPYC).", "PBE0-D3(BJ) relaxations and vibrations, in the DFT code (2 atoms): 6 s on 4 vCPUs (AMD EPYC).", "single points in four functionals, with PBE0's charges and bond orders, in the DFT code (2 atoms): 9 s on 4 vCPUs (AMD EPYC).", "PBE0 single points without and with spin–orbit coupling, in the DFT code, 2 runs (21 to 23 atoms): 22 to 25 s each on 8 vCPUs (AMD EPYC).", "CCSD(T) in a triple-zeta basis, and MP2 in a quadruple-zeta one, in the DFT code, 2 runs (21 to 23 atoms): 34 to 40 s each on one H200.", "PBE0 single points without and with spin–orbit coupling, in the DFT code (2 atoms): 3 s on 4 vCPUs (AMD EPYC).", "CCSD(T) in a triple-zeta basis, and MP2 in a quadruple-zeta one, in the DFT code (2 atoms): 3 s on 4 vCPUs (AMD EPYC).", "PBE0-D3(BJ) single points of the two unrelaxed fragments, in the DFT code (21 atoms): 90 s on 8 vCPUs (AMD EPYC)."]}